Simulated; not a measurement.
{"formula": "FrSb", "space_group": "P2_12_12_1", "property": "electric field gradients and quadrupole couplings", "method": {"name": "r²SCAN+rVV10", "program": "dft", "known_error": "In our tests on 74 crystals, 83 quadrupole couplings of various elements lay typically 10% from the measured ones, and within 25% four times in five, though small ones can be far off."}, "notes": ["The gradients are for atoms at rest. Vzz is the tensor's principal value of largest size. A coupling is the size of eQVzz/h, for the isotope's tabulated quadrupole moment Q (Stone, IAEA, INDC(NDS)-0833, 2021). A site's number counts its element's sites in the structure's order.", "Spin–orbit coupling is left out, which can move the gradients at and beside Sb. In our tests it moved some heavy elements' by next to nothing, and Bi's in Bi₂Se₃ by over half.", "We haven't compared a gradient at Fr1 and Fr2 with measurement, so the known error doesn't cover it.", "The remaining notes are on the crystal's structure and ground state.", "Nearly all the compounds of Fr from which the hull is built are copies of like elements' compounds, so a missing competing phase is likelier than usual.", "Without spin–orbit coupling, a narrow gap in r²SCAN+rVV10 of a compound of Sb, Te, Hg or Tl can be too wide as well as too narrow."], "values": {"sites": {"Fr1": {"Vzz_1e21_V_per_m2": -12.1, "asymmetry": 0.75}, "Fr2": {"Vzz_1e21_V_per_m2": -14.3, "asymmetry": 0.79}, "Sb1": {"Vzz_1e21_V_per_m2": -42.6, "asymmetry": 0.53, "Vzz_axis": "at 87° to its shortest bond (to Sb)", "isotope": "121Sb", "quadrupole_coupling_size_MHz": 560, "highest_NQR_line_MHz": 160}, "Sb2": {"Vzz_1e21_V_per_m2": -40.9, "asymmetry": 0.44, "Vzz_axis": "at 84° to its shortest bond (to Sb)", "isotope": "121Sb", "quadrupole_coupling_size_MHz": 537, "highest_NQR_line_MHz": 155}}}, "structure": {"cell": {"a": 7.416, "b": 7.763, "c": 13.451}, "sites": [["Fr", "4a", 0.098, 0.11, 0.416], ["Fr", "4a", 0.1703, 0.3225, 0.7765], ["Sb", "4a", 0.0969, 0.568, 0.5264], ["Sb", "4a", 0.1727, 0.178, 0.1139]], "relaxed_in": "r²SCAN+rVV10", "starting_structure": "a guess, made by putting other elements into another crystal's structure, with its cell estimated from like compounds, by learned potentials and a fit to DFT's volumes"}, "ground_state": {"method": "r²SCAN+rVV10", "program": "dft", "energy_above_hull_meV_per_atom": 0, "magnetic_order": "none"}, "notes_on_the_results": {"notes": ["By Löwdin's projections, Sb1's p orbital along the axis of Vzz holds 1.69 electrons, and the two across it 1.09 each on average; Sb2's p orbital along the axis of Vzz holds 1.68 electrons, and the two across it 1.09 each on average. These counts move charge from anions to cations, so they compare only between sites with like neighbours, and to about 0.03 electron. In our tests such counts followed large changes of a gradient, but not always those of about 10%."]}, "run_times": {"this_property": ["r²SCAN+rVV10 single point with electric field gradients (16 atoms, 75 k-points): 41 s on 16 vCPUs (Intel Xeon).", "r²SCAN+rVV10 single point (16 atoms, 75 k-points): 66 s on 16 vCPUs (Intel Xeon).", "Together these used 29 vCPU-minutes."]}}